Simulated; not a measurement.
{"formula": "PbO", "space_group": "Aem2", "property": "electric field gradients and quadrupole couplings", "method": {"name": "r²SCAN+rVV10", "program": "dft", "known_error": "In our tests on 74 crystals, 83 quadrupole couplings of various elements lay typically 10% from the measured ones, and within 25% four times in five, though small ones can be far off."}, "notes": ["The gradients are for atoms at rest. Vzz is the tensor's principal value of largest size. A coupling is the size of eQVzz/h, for the isotope's tabulated quadrupole moment Q (Stone, IAEA, INDC(NDS)-0833, 2021).", "Spin–orbit coupling is left out, which can move the gradients at and beside Pb. In our tests it moved some heavy elements' by next to nothing, and Bi's in Bi₂Se₃ by over half.", "We haven't compared a gradient at Pb with measurement, so the known error doesn't cover it.", "The remaining notes are on the crystal's structure and ground state.", "The gap in r²SCAN+rVV10 is typically 20 to 30% too narrow, by our tests.", "With spin–orbit coupling a gap in r²SCAN+rVV10 is usually too narrow, so it needn't be nearer the real one than the gap without."], "caution": "The crystal's structure or ground state is in some doubt; see the notes after the results.", "structure": {"cell": {"a": 6.057, "b": 4.871, "c": 5.07}, "sites": [["Pb", "4c", 0.229, 0.25, 0], ["O", "4c", 0.1344, 0.25, 0.444]], "relaxed_in": "r²SCAN+rVV10", "starting_structure": "a calculated one from the Open Quantum Materials Database"}, "values": {"sites": {"Pb": {"Vzz_1e21_V_per_m2": -45.1, "asymmetry": 0.18}, "O": {"Vzz_1e21_V_per_m2": 2.15, "asymmetry": 0.16, "Vzz_axis": "at 34° to its shortest bond (to Pb)", "isotope": "17O", "quadrupole_coupling_size_MHz": 1.33, "highest_NQR_line_MHz": 0.398}}}, "ground_state": {"method": "r²SCAN+rVV10", "program": "dft", "energy_above_hull_meV_per_atom": 36, "magnetic_order": "none"}, "notes_on_the_results": {"notes": ["By Löwdin's projections, O's p orbital along the axis of Vzz holds 1.61 electrons, and the two across it 1.68 each on average. These counts move charge from anions to cations, so they compare only between sites with like neighbours, and to about 0.03 electron. In our tests an imbalance of under 0.2 electron followed the gradient poorly.", "The remaining notes are on the crystal's structure and ground state.", "The crystal lies 36 meV per atom above another structure of this formula, a measured one (COD 9012701) in space group P4/nmm."]}, "run_times": {"this_property": ["r²SCAN+rVV10 single point with electric field gradients (4 atoms, 480 k-points): 9 s on 4 vCPUs (AMD EPYC).", "r²SCAN+rVV10 single point (4 atoms, 480 k-points): 6 s on 4 vCPUs (AMD EPYC).", "Together these used 60 vCPU-seconds."]}}